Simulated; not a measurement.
{"formula": "Ti2AlN", "space_group": "P6_3/mmc", "property": "relaxed structure and ground state", "method": {"name": "vdW-DF2", "program": "VASP 6.6.1", "in_general": "The crystal is relaxed with density functional theory in VASP, a plane-wave PAW code, using vdW-DF2, a nonlocal van der Waals functional, with spin. DFT starts from a learned potential's guess (PET-MAD or PET-OMat) where that lies near the starting structure, and from the starting structure too where the guess goes far. A few collinear magnetic orders are tried wherever a moment survives, and the relaxation keeps the starting symmetry unless such an order lowers it. All this is at 0 K, for perfectly ordered crystals, without zero-point energy, spin–orbit coupling or a Hubbard U. VASP gives the energies, forces and stresses, and our own optimiser moves the atoms and the cell, with the stress corrected for the finite cutoff."}, "values": {"volume_Å3_per_atom": 13.78, "density_g_per_cm3": 4.12, "formation_energy_eV_per_atom": -1.117, "band_gap_eV": 0.0, "magnetic_order": "none"}, "structure": {"cell": {"a": 3.043, "c": 13.742}, "sites": [["Ti", "4f", "1/3", "2/3", 0.5866], ["Al", "2c", "1/3", "2/3", 0.25], ["N", "2a", 0, 0, 0]], "relaxed_in": "vdW-DF2", "starting_structure": "a calculated one from the Materials Project", "before_relaxation": {"space_group": "P6_3/mmc", "cell": {"a": 2.98, "c": 13.624}, "sites": [["Ti", "4f", "1/3", "2/3", 0.5858], ["Al", "2c", "1/3", "2/3", 0.25], ["N", "2a", 0, 0, 0]]}}, "notes_on_the_results": {"notes": ["Relaxed Ti₂AlN: space group P6_3/mmc, 8 atoms in the primitive cell, 13.78 Å³ per atom, 4.12 g/cm³", "Neighbours: Ti has 3 N at 2.12 Å, 3 Al at 2.85 Å and 9 Ti (3 at 2.96 and 6 at 3.04 Å). Al has 6 Ti at 2.85 Å and 6 Al at 3.04 Å [anticuboctahedron]. N has 6 Ti at 2.12 Å [NTi₆ octahedron].", "Formation energy: −1.117 eV per atom, from hcp Ti (space group P6_3/mmc), fcc Al (space group Fm-3m) and N₂ molecules.", "Magnetism: no moments. No lower state came from starting with parallel spins.", "Band gap (vdW-DF2): none, so it is a metal. The density of states at the Fermi level, averaged over about 0.1 eV, is 0.53 per eV per atom."]}, "run_times": {"this_calculation": ["VASP, vdW-DF2 single point, 4 runs (8 atoms): from 31 s (363 k-points, light settings) to 60 s (507 k-points) on 16 vCPUs, summing to 3.1 min.", "The learned potential PET-OMat, finite-difference Hessian to precondition DFT's relaxation, 2 runs (8 atoms): 7 to 10 s each on 4 vCPUs (AMD EPYC).", "VASP, vdW-DF2 relaxation, 2 runs (8 atoms): 1.9 min (300 k-points, 4 steps) and 2.9 min (507 k-points, 3 steps) on 16 vCPUs (AMD EPYC).", "VASP, vdW-DF2 single point with band energies (8 atoms, 507 k-points, bands at 114 k-points): 1.8 min on 16 vCPUs (AMD EPYC).", "Together these used 2.6 vCPU-hours."]}}